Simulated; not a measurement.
{"formula": "K2PdU3O12", "space_group": "R-3m", "property": "relaxed structure and formation energy", "method": {"name": "r²SCAN", "program": "dft", "known_error": "On compounds of Pa to Cm in our tests, with or without rVV10, it missed over 50 measured formation enthalpies by 0.07 to 0.08 eV per atom and 147 volumes by 2.2% on average. Its competing phases and elements may have used any of our builds. Put on one zero, their energies agreed within 0.13 meV per atom in nine of ten, but about one magnetic run in fifty ended in another state."}, "notes": ["A learned potential took the relaxation's first steps, and DFT finished it. No distortion of lower symmetry was looked for, except any that an order of spins or orbitals brings, so the crystal may be unstable against one.", "The values with spin–orbit coupling rest on a further run, with no atom moved. All the others leave it out. With Pa to Cm we haven't tested the coupling's effect on the formation energy against measurement, and it can differ much between functionals and between programs.", "The hull is built from a list of measured and predicted phases of these elements, in the same method. Most of those were relaxed by a learned potential and then loosely by DFT, which in a few left the potential's cell as it was.", "In our tests the cohesive energies of 22 transition metals missed by 0.4 eV per atom on average, and a compound carries its elements' errors in proportion.", "In our tests the cohesive energies of Th to Cm missed by up to 1 eV per atom.", "A label such as O1 counts that element's sites, in the structure's order.", "The formation energy is relative to bcc K, fcc Pd (ferromagnetic in r²SCAN, unlike the real metal; the moments lower that metal by about 10 meV per Pd atom), α-U and O₂ molecules.", "Our list of phases has no other structure of this formula, so none was compared.", "Uranium has no stable isotope, so this crystal is radioactive.", "Where empty 5f levels set the gap, that in r²SCAN can be far narrower than a hybrid functional's, and we haven't tested it against measurement.", "With spin–orbit coupling a gap in r²SCAN is usually too narrow, so it needn't be nearer the real one than the gap without."], "structure": {"cell": {"a": 7.864, "c": 17.838}, "sites": [["K", "6c", 0, 0, 0.3457], ["Pd", "3a", 0, 0, 0], ["U", "9d", 0.5, 0, 0.5], ["O", "18h", 0.1209, 0.8791, 0.9391], ["O", "18h", 0.1243, 0.8757, 0.1981]], "relaxed_in": "r²SCAN", "before_relaxation": {"source": "a calculated one from the Alexandria database", "space_group": "R-3m", "cell": {"a": 7.907, "c": 18.068}, "sites": [["K", "6c", 0, 0, 0.3499], ["Pd", "3a", 0, 0, 0], ["U", "9d", 0.5, 0, 0.5], ["O", "18h", 0.1223, 0.8777, 0.9389], ["O", "18h", 0.1248, 0.8752, 0.197]]}}, "values": {"formation_energy_eV_per_atom": -2.596, "energy_above_hull_meV_per_atom": 79, "cohesive_energy_eV_per_atom": 5.72, "band_gap_eV": 1.63, "gap_is_direct": true, "least_direct_gap_eV": 1.63, "density_g_per_cm3": 5.69, "volume_Å3_per_atom": 17.69, "magnetic_order": "none", "formation_energy_with_spin_orbit_eV_per_atom": -2.643, "band_gap_with_spin_orbit_eV": 1.44, "least_direct_gap_with_spin_orbit_eV": 1.44, "dimensions_of_bonding": 3, "is_polar": false, "nearest_neighbours_Å": {"Pd–O": 1.97, "U–O": 1.99, "K–O": 3.13}, "neighbours": {"K": "9 O (3 at 3.13, 3 at 3.18 and 3 at 3.59 Å) [6 more O at 4.07 Å]", "Pd": "6 O at 1.97 Å [PdO₆ octahedron]", "U": "6 O (2 at 1.99 and 4 at 2.12 Å) [UO₆ octahedron]", "O1": "1 Pd at 1.97 Å, 1 U at 1.99 Å and 1 K at 3.18 Å", "O2": "2 U at 2.12 Å (136° apart) and 2 K at 3.13 and 3.59 Å"}, "shortest_distances_of_other_pairs_Å": {"Pd–U": 3.74, "K–U": 3.92, "U–U": 3.93}, "lowest_mixture_of_other_formulas": [{"formula": "K2U2O7", "space_group": "Imma", "share_of_atoms": 0.611, "formation_energy_eV_per_atom": -3.077, "structure_is_by_analogy": true}, {"formula": "UO3", "space_group": "I4/mmm", "share_of_atoms": 0.222, "formation_energy_eV_per_atom": -3.24, "structure_is_from": "our own calculations"}, {"formula": "PdO2", "space_group": "Pnnm", "share_of_atoms": 0.167, "formation_energy_eV_per_atom": -0.449, "structure_is_by_analogy": true}], "energy_above_that_mixture_meV_per_atom": 79}, "notes_on_the_results": {"notes": ["Through its 6 O, Pd shares corners with 6 U. Through its 6 O, U shares corners with 2 Pd and 4 U (U–O–U 136°). That count leaves out K.", "No moments survive from a start with parallel spins.", "The band gap is direct, at the zone-boundary point k = (0, 0, 1.5). Here k is in the reciprocal axes of the conventional cell."]}, "run_times": {"relaxation_and_ground_state": ["The learned potential PET-OMat, first guess at the structure, which DFT may not use (18 atoms): 11 s on 4 vCPUs (AMD EPYC).", "r²SCAN single point, 3 runs (18 atoms): from 8 s (3×3×3 k-mesh) to 23 s (5×5×5 k-mesh) on 4 vCPUs (Intel Xeon), summing to 47 s.", "r²SCAN relaxation (18 atoms, 3×3×3 k-mesh, 7 steps): 74 s on 4 vCPUs (Intel Xeon).", "r²SCAN single point with band energies (18 atoms, 3×3×3 k-mesh, bands at 50 k-points): 8 s on 16 vCPUs (Intel Xeon).", "r²SCAN single point with band energies (18 atoms, 3×3×3 k-mesh, bands at 18 k-points): 22 s on 4 vCPUs (Intel Xeon).", "r²SCAN+SOC single point with band energies, 2 runs (18 atoms, 3×3×3 k-mesh): 14 s (with a search for the band edges over many further k-points) and 21 s (bands at 9 k-points) on 16 vCPUs (Intel Xeon).", "Together these used 22 vCPU-minutes."]}}